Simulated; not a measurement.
{"material": "amorphous Ta₀.₆Ho₀.₄O₂.₁ on 4H-SiC", "family": "amorphous insulators on GaN and silicon carbide", "design": {"channel": "4H-SiC", "host": "Ta", "guest": "Ho", "share": 0.4, "nitrogen": 0}, "what": "one periodic stack of amorphous Ta₀.₆Ho₀.₄O₂.₁ and 4H-SiC(0001), with two interfaces", "formula": "Ho12Ta18C120H24O75Si120", "method": "Quenched from the melt with the learned potential PET-MAD, and partly relaxed in r²SCAN (our DFT code) with the channel's inner planes held. The barriers use this stack's line-up, HSE06 edges for the channel, and dielectric-dependent PBE0 edges for the vibrating glass. The channel is two mirrored halves, whose backs are capped with hydrogen and face each other across a gap.", "check_against_measurements": {"summary": "Barriers for holes were compared with 18 photoemission values from three groups, mostly of simple oxides on GaN. A change of insulator within one group's values was 0.63 eV off, against 1.03 eV for predicting no change, but among the metal oxides alone it was hardly better than predicting no change. Barriers for electrons failed the same check (1.6 eV off, no better than no change), and oxynitrides, the interface's own dipole and the other properties are unchecked.", "properties": {"barrier for holes": {"bar": "missed, with an error in a change of 0.63 eV, where 0.5 was allowed and predicting no change gives 1.03", "least_change_taken_as_resolved": "0.65 eV"}}, "failed": {"barrier for electrons": "an error in a change of 1.63 eV, against a bar of 0.50 and 1.60 for predicting no change"}}, "known_limit": "Against 12 measured cases on GaN and SiC, ten of this method's conduction edges were within about 0.8 eV, as often high as low. MgO's was about 3 eV too low, and that of an oxide of Al and Ti 1.5 eV too high. So a change in the barrier for electrons between insulators was no better than predicting none. Where our DFT code holds a lanthanide's 4f shell in the core, it uses pslibrary's PAW files with an added f projector. That projector was set by agreement with VASP, so a repeat in VASP isn't wholly independent.", "caveats": ["The learned potential treated Ho as Y. DFT has Ho with its 4f shell in the core, so the edges leave out any 4f levels.", "By our own rule, a cell is partly crystallised if its cations' strongest Bragg peak is over half a perfect crystal's. Glassy ones have 0.15 to 0.4 of it, and some lie between.", "The hybrid's gaps of these glasses can miss those of real films by about 2 eV either way. Silica's is 9.9 eV against a measured 8.9 (Afanas'ev and Stesmans, 2000), and MgO's barriers on GaN are 2.3 eV for holes and 0.1 for electrons, against a measured 1.2 and 2.8 (Supardan and colleagues, 2019)."], "quench_ps": 13.8, "partly_crystallised": false, "strongest_bragg_peak_of_the_cations": 0.419, "barriers_ev": {"electrons": 0.205, "holes": 2.516}, "r2scan_gap_at_one_k_point_ev": 2.134, "largest_force_left_ev_angstrom": 0.034, "structure_from_learned_potential": {"lattice_angstrom": [[9.228, 5.328, 0.0], [-9.228, 5.328, 0.0], [0.0, 0.0, 45.349]], "sites_fractional": [["Si", 0.0007, 0.5087, 0.6047], ["Si", 0.169, 0.8398, 0.6029], ["Si", 0.9993, 0.0043, 0.6036], ["Si", 0.1676, 0.3392, 0.6049], ["Si", 0.3305, 0.6703, 0.6042], ["Si", 0.3323, 0.1689, 0.6043], ["Si", 0.4932, 0.503, 0.6041], ["Si", 0.6703, 0.838, 0.6047], ["Si", 0.5005, 0.0069, 0.6046], ["Si", 0.6693, 0.3411, 0.6058], ["Si", 0.8377, 0.6712, 0.6038], ["Si", 0.8344, 0.1703, 0.6045], ["C", 0.1667, 0.6718, 0.5899], ["C", 0.3348, 0.0049, 0.5897], ["C", 0.1671, 0.1719, 0.591], ["C", 0.3307, 0.5044, 0.5897], ["C", 0.501, 0.8375, 0.5919], ["C", 0.4995, 0.3375, 0.5917], ["C", 0.6657, 0.6685, 0.5911], ["C", 0.8331, 0.0042, 0.5898], ["C", 0.6683, 0.1722, 0.5912], ["C", 0.8343, 0.5034, 0.59], ["C", 0.0024, 0.8394, 0.59], ["C", 0.0004, 0.3388, 0.5917], ["Si", 0.1664, 0.6673, 0.5486], ["Si", 0.3336, 0.0008, 0.5485], ["Si", 0.1669, 0.1677, 0.549], ["Si", 0.3328, 0.5006, 0.5486], ["Si", 0.5002, 0.834, 0.5494], ["Si", 0.5001, 0.3341, 0.5493], ["Si", 0.6663, 0.6668, 0.5491], ["Si", 0.8329, 0.0005, 0.5486], ["Si", 0.667, 0.1677, 0.5493], ["Si", 0.8334, 0.5001, 0.5489], ["Si", 0.0004, 0.8343, 0.5486], ["Si", 0.9999, 0.3343, 0.5493], ["C", 0.1667, 0.5, 0.535], ["C", 0.3333, 0.8333, 0.535], ["C", 0.1667, 1.0, 0.535], ["C", 0.3333, 0.3333, 0.535], ["C", 0.5, 0.6667, 0.535], ["C", 0.5, 0.1667, 0.535], ["C", 0.6667, 0.5, 0.535], ["C", 0.8333, 0.8333, 0.535], ["C", 0.6667, 1.0, 0.535], ["C", 0.8333, 0.3333, 0.535], ["C", 0.0, 0.6667, 0.535], ["C", 0.0, 0.1667, 0.535], ["Si", 0.1667, 0.5, 0.4933], ["Si", 0.3333, 0.8333, 0.4933], ["Si", 0.1667, 1.0, 0.4933], ["Si", 0.3333, 0.3333, 0.4933], ["Si", 0.5, 0.6667, 0.4933], ["Si", 0.5, 0.1667, 0.4933], ["Si", 0.6667, 0.5, 0.4933], ["Si", 0.8333, 0.8333, 0.4933], ["Si", 0.6667, 1.0, 0.4933], ["Si", 0.8333, 0.3333, 0.4933], ["Si", 0.0, 0.6667, 0.4933], ["Si", 0.0, 0.1667, 0.4933], ["C", 0.1667, 0.6667, 0.4793], ["C", 0.3333, 0.0, 0.4793], ["C", 0.1667, 0.1667, 0.4793], ["C", 0.3333, 0.5, 0.4793], ["C", 0.5, 0.8333, 0.4793], ["C", 0.5, 0.3333, 0.4793], ["C", 0.6667, 0.6667, 0.4793], ["C", 0.8333, 0.0, 0.4793], ["C", 0.6667, 0.1667, 0.4793], ["C", 0.8333, 0.5, 0.4793], ["C", 0.0, 0.8333, 0.4793], ["C", 0.0, 0.3333, 0.4793], ["Si", 0.1667, 0.6667, 0.4377], ["Si", 0.3333, 0.0, 0.4377], ["Si", 0.1667, 0.1667, 0.4377], ["Si", 0.3333, 0.5, 0.4377], ["Si", 0.5, 0.8333, 0.4377], ["Si", 0.5, 0.3333, 0.4377], ["Si", 0.6667, 0.6667, 0.4377], ["Si", 0.8333, 0.0, 0.4377], ["Si", 0.6667, 0.1667, 0.4377], ["Si", 0.8333, 0.5, 0.4377], ["Si", 0.0, 0.8333, 0.4377], ["Si", 0.0, 0.3333, 0.4377], ["C", 1.0, 0.5, 0.424], ["C", 0.1667, 0.8333, 0.424], ["C", 0.0, 0.0, 0.424], ["C", 0.1667, 0.3333, 0.424], ["C", 0.3333, 0.6667, 0.424], ["C", 0.3333, 0.1667, 0.424], ["C", 0.5, 0.5, 0.424], ["C", 0.6667, 0.8333, 0.424], ["C", 0.5, 1.0, 0.424], ["C", 0.6667, 0.3333, 0.424], ["C", 0.8333, 0.6667, 0.424], ["C", 0.8333, 0.1667, 0.424], ["Si", 1.0, 0.5, 0.3822], ["Si", 0.1667, 0.8333, 0.3822], ["Si", 0.0, 0.0, 0.3822], ["Si", 0.1667, 0.3333, 0.3822], ["Si", 0.3333, 0.6667, 0.3822], ["Si", 0.3333, 0.1667, 0.3822], ["Si", 0.5, 0.5, 0.3822], ["Si", 0.6667, 0.8333, 0.3822], ["Si", 0.5, 1.0, 0.3822], ["Si", 0.6667, 0.3333, 0.3822], ["Si", 0.8333, 0.6667, 0.3822], ["Si", 0.8333, 0.1667, 0.3822], ["C", 0.1667, 0.6667, 0.3683], ["C", 0.3333, 0.0, 0.3683], ["C", 0.1667, 0.1667, 0.3683], ["C", 0.3333, 0.5, 0.3683], ["C", 0.5, 0.8333, 0.3683], ["C", 0.5, 0.3333, 0.3683], ["C", 0.6667, 0.6667, 0.3683], ["C", 0.8333, 0.0, 0.3683], ["C", 0.6667, 0.1667, 0.3683], ["C", 0.8333, 0.5, 0.3683], ["C", 0.0, 0.8333, 0.3683], ["C", 0.0, 0.3333, 0.3683], ["H", 0.1667, 0.6667, 0.3447], ["H", 0.3333, 0.0, 0.3447], ["H", 0.1667, 0.1667, 0.3447], ["H", 0.3333, 0.5, 0.3447], ["H", 0.5, 0.8333, 0.3447], ["H", 0.5, 0.3333, 0.3447], ["H", 0.6667, 0.6667, 0.3447], ["H", 0.8333, 0.0, 0.3447], ["H", 0.6667, 0.1667, 0.3447], ["H", 0.8333, 0.5, 0.3447], ["H", 0.0, 0.8333, 0.3447], ["H", 0.0, 0.3333, 0.3447], ["Si", 0.0012, 0.5024, 0.9992], ["Si", 0.1685, 0.8382, 0.9993], ["Si", 0.0026, 0.0033, 0.9991], ["Si", 0.1687, 0.3348, 0.0003], ["Si", 0.3335, 0.6682, 0.0009], ["Si", 0.3387, 0.1721, 0.0], ["Si", 0.5004, 0.5033, 0.9993], ["Si", 0.6693, 0.8352, 0.9983], ["Si", 0.5017, 0.0033, 0.0005], ["Si", 0.6708, 0.3365, 0.0005], ["Si", 0.8358, 0.6679, 0.9981], ["Si", 0.8311, 0.1674, 0.0007], ["C", 0.1682, 0.6704, 0.0137], ["C", 0.3355, 0.0028, 0.0139], ["C", 0.1687, 0.1685, 0.0138], ["C", 0.3342, 0.502, 0.0141], ["C", 0.5025, 0.8355, 0.0132], ["C", 0.5042, 0.3391, 0.0135], ["C", 0.6684, 0.6691, 0.0127], ["C", 0.8343, 0.0008, 0.0132], ["C", 0.6664, 0.1683, 0.0148], ["C", 0.8354, 0.5031, 0.0137], ["C", 0.0006, 0.8355, 0.013], ["C", 0.0006, 0.334, 0.0133], ["Si", 0.1667, 0.6675, 0.0553], ["Si", 0.3335, 0.0003, 0.0554], ["Si", 0.1667, 0.1667, 0.0553], ["Si", 0.3335, 0.5002, 0.0556], ["Si", 0.5007, 0.8337, 0.0553], ["Si", 0.5009, 0.3347, 0.0553], ["Si", 0.6672, 0.6672, 0.0548], ["Si", 0.8334, 0.9996, 0.0551], ["Si", 0.6664, 0.1669, 0.0559], ["Si", 0.8337, 0.5009, 0.0552], ["Si", 0.9999, 0.8335, 0.0549], ["Si", 0.0001, 0.3335, 0.0552], ["C", 0.1667, 0.5, 0.0693], ["C", 0.3333, 0.8333, 0.0693], ["C", 0.1667, 1.0, 0.0693], ["C", 0.3333, 0.3333, 0.0693], ["C", 0.5, 0.6667, 0.0693], ["C", 0.5, 0.1667, 0.0693], ["C", 0.6667, 0.5, 0.0693], ["C", 0.8333, 0.8333, 0.0693], ["C", 0.6667, 1.0, 0.0693], ["C", 0.8333, 0.3333, 0.0693], ["C", 0.0, 0.6667, 0.0693], ["C", 0.0, 0.1667, 0.0693], ["Si", 0.1667, 0.5, 0.111], ["Si", 0.3333, 0.8333, 0.111], ["Si", 0.1667, 1.0, 0.111], ["Si", 0.3333, 0.3333, 0.111], ["Si", 0.5, 0.6667, 0.111], ["Si", 0.5, 0.1667, 0.111], ["Si", 0.6667, 0.5, 0.111], ["Si", 0.8333, 0.8333, 0.111], ["Si", 0.6667, 1.0, 0.111], ["Si", 0.8333, 0.3333, 0.111], ["Si", 0.0, 0.6667, 0.111], ["Si", 0.0, 0.1667, 0.111], ["C", 0.1667, 0.6667, 0.125], ["C", 0.3333, 0.0, 0.125], ["C", 0.1667, 0.1667, 0.125], ["C", 0.3333, 0.5, 0.125], ["C", 0.5, 0.8333, 0.125], ["C", 0.5, 0.3333, 0.125], ["C", 0.6667, 0.6667, 0.125], ["C", 0.8333, 0.0, 0.125], ["C", 0.6667, 0.1667, 0.125], ["C", 0.8333, 0.5, 0.125], ["C", 0.0, 0.8333, 0.125], ["C", 0.0, 0.3333, 0.125], ["Si", 0.1667, 0.6667, 0.1666], ["Si", 0.3333, 0.0, 0.1666], ["Si", 0.1667, 0.1667, 0.1666], ["Si", 0.3333, 0.5, 0.1666], ["Si", 0.5, 0.8333, 0.1666], ["Si", 0.5, 0.3333, 0.1666], ["Si", 0.6667, 0.6667, 0.1666], ["Si", 0.8333, 0.0, 0.1666], ["Si", 0.6667, 0.1667, 0.1666], ["Si", 0.8333, 0.5, 0.1666], ["Si", 0.0, 0.8333, 0.1666], ["Si", 0.0, 0.3333, 0.1666], ["C", 1.0, 0.5, 0.1803], ["C", 0.1667, 0.8333, 0.1803], ["C", 0.0, 0.0, 0.1803], ["C", 0.1667, 0.3333, 0.1803], ["C", 0.3333, 0.6667, 0.1803], ["C", 0.3333, 0.1667, 0.1803], ["C", 0.5, 0.5, 0.1803], ["C", 0.6667, 0.8333, 0.1803], ["C", 0.5, 1.0, 0.1803], ["C", 0.6667, 0.3333, 0.1803], ["C", 0.8333, 0.6667, 0.1803], ["C", 0.8333, 0.1667, 0.1803], ["Si", 1.0, 0.5, 0.2221], ["Si", 0.1667, 0.8333, 0.2221], ["Si", 0.0, 0.0, 0.2221], ["Si", 0.1667, 0.3333, 0.2221], ["Si", 0.3333, 0.6667, 0.2221], ["Si", 0.3333, 0.1667, 0.2221], ["Si", 0.5, 0.5, 0.2221], ["Si", 0.6667, 0.8333, 0.2221], ["Si", 0.5, 1.0, 0.2221], ["Si", 0.6667, 0.3333, 0.2221], ["Si", 0.8333, 0.6667, 0.2221], ["Si", 0.8333, 0.1667, 0.2221], ["C", 0.1667, 0.6667, 0.236], ["C", 0.3333, 0.0, 0.236], ["C", 0.1667, 0.1667, 0.236], ["C", 0.3333, 0.5, 0.236], ["C", 0.5, 0.8333, 0.236], ["C", 0.5, 0.3333, 0.236], ["C", 0.6667, 0.6667, 0.236], ["C", 0.8333, 0.0, 0.236], ["C", 0.6667, 0.1667, 0.236], ["C", 0.8333, 0.5, 0.236], ["C", 0.0, 0.8333, 0.236], ["C", 0.0, 0.3333, 0.236], ["H", 0.1667, 0.6667, 0.2596], ["H", 0.3333, 0.0, 0.2596], ["H", 0.1667, 0.1667, 0.2596], ["H", 0.3333, 0.5, 0.2596], ["H", 0.5, 0.8333, 0.2596], ["H", 0.5, 0.3333, 0.2596], ["H", 0.6667, 0.6667, 0.2596], ["H", 0.8333, 0.0, 0.2596], ["H", 0.6667, 0.1667, 0.2596], ["H", 0.8333, 0.5, 0.2596], ["H", 0.0, 0.8333, 0.2596], ["H", 0.0, 0.3333, 0.2596], ["Ho", 0.2004, 0.7989, 0.7678], ["O", 0.8491, 0.6749, 0.6388], ["O", 0.1734, 0.4991, 0.9156], ["O", 0.326, 0.1512, 0.6404], ["O", 0.3579, 0.3647, 0.9092], ["Ho", 0.675, 0.6338, 0.666], ["O", 0.8912, 0.3063, 0.7139], ["O", 0.1694, 0.8485, 0.9633], ["O", 0.6331, 0.9953, 0.917], ["Ta", 0.7934, 0.2442, 0.7486], ["O", 0.8032, 0.84, 0.9005], ["O", 0.7283, 0.4973, 0.8211], ["O", 0.0002, 0.0851, 0.6956], ["O", 0.829, 0.3603, 0.7862], ["Ta", 0.3061, 0.5033, 0.6691], ["O", 0.831, 0.6646, 0.9621], ["O", 0.9972, 0.7531, 0.7991], ["O", 0.7109, 0.043, 0.7513], ["O", 0.3212, 0.399, 0.7015], ["O", 0.6997, 0.0269, 0.6882], ["O", 0.4828, 0.6627, 0.6899], ["O", 0.1753, 0.5504, 0.6888], ["O", 0.6788, 0.3501, 0.6414], ["Ta", 0.1347, 0.6848, 0.6692], ["O", 0.6508, 0.0747, 0.8133], ["O", 0.0067, 0.0135, 0.9627], ["O", 0.063, 0.8394, 0.9049], ["O", 0.0124, 0.535, 0.6409], ["Ta", 0.1649, 0.2254, 0.8283], ["Ho", 0.1975, 0.0386, 0.9341], ["Ta", 0.0151, 0.9487, 0.7918], ["Ta", 0.4735, 0.832, 0.9348], ["O", 0.511, 0.0036, 0.9635], ["Ta", 0.3152, 0.477, 0.9347], ["O", 0.8391, 0.2551, 0.9124], ["Ta", 0.8005, 0.5309, 0.8638], ["O", 0.8433, 0.379, 0.8473], ["O", 0.1809, 0.3571, 0.6411], ["Ho", 0.5162, 0.4569, 0.8007], ["O", 0.2641, 0.422, 0.8057], ["Ho", 0.6754, 0.6438, 0.93], ["O", 0.493, 0.0204, 0.6405], ["Ho", 0.5136, 0.871, 0.7143], ["O", 0.5483, 0.2242, 0.9123], ["O", 0.3207, 0.8421, 0.685], ["Ho", 0.0938, 0.6657, 0.9305], ["O", 0.9967, 0.6005, 0.754], ["Ho", 0.7296, 0.2465, 0.6765], ["O", 0.5291, 0.2511, 0.794], ["Ta", 0.859, 0.5682, 0.7823], ["Ta", 0.9802, 0.908, 0.8796], ["O", 0.8884, 0.728, 0.8557], ["O", 0.4214, 0.3817, 0.7557], ["O", 0.0688, 0.011, 0.837], ["O", 0.2135, 0.5751, 0.8551], ["Ho", 0.8602, 0.0377, 0.9307], ["Ta", 0.8454, 0.0075, 0.6673], ["O", 0.0051, 0.5094, 0.9642], ["Ta", 0.6714, 0.2531, 0.82], ["O", 0.187, 0.3467, 0.964], ["O", 0.326, 0.7445, 0.7976], ["Ho", 0.4113, 0.1538, 0.7495], ["Ta", 0.6734, 0.1903, 0.9355], ["O", 0.5191, 0.7072, 0.7479], ["O", 0.2193, 0.0261, 0.7002], ["O", 0.6447, 0.267, 0.7382], ["O", 0.339, 0.669, 0.9641], ["O", 0.4909, 0.5102, 0.9627], ["O", 0.3464, 0.1772, 0.9648], ["O", 0.4789, 0.667, 0.9178], ["O", 0.7074, 0.5791, 0.7675], ["O", 0.8118, 0.1585, 0.9649], ["O", 0.6786, 0.3233, 0.9645], ["O", 0.9906, 0.8998, 0.7469], ["O", 0.3234, 0.8235, 0.9155], ["O", 0.6315, 0.5261, 0.7086], ["O", 0.8217, 0.8912, 0.794], ["O", 0.5033, 0.1485, 0.6924], ["O", 0.1821, 0.8444, 0.6395], ["O", 0.4713, 0.5091, 0.6404], ["Ta", 0.4835, 0.5309, 0.727], ["O", 0.6409, 0.4957, 0.8875], ["O", 0.3117, 0.6597, 0.6404], ["Ta", 0.4431, 0.2713, 0.8825], ["O", 0.0417, 0.0861, 0.9006], ["O", 0.3608, 0.3122, 0.8441], ["O", 0.5217, 0.6686, 0.8205], ["Ho", 0.6151, 0.8765, 0.7877], ["Ta", 0.354, 0.0311, 0.6683], ["O", 0.0854, 0.1558, 0.7903], ["O", 0.3999, 0.9379, 0.745], ["O", 0.6904, 0.8445, 0.641], ["Ta", 0.0149, 0.9169, 0.707], ["O", 0.6691, 0.8363, 0.9612], ["O", 0.2208, 0.0064, 0.7787], ["O", 0.0415, 0.2555, 0.849], ["O", 0.2875, 0.0953, 0.8869], ["O", 0.9871, 0.0092, 0.6393], ["Ho", 0.0119, 0.3955, 0.8795], ["O", 0.8193, 0.8328, 0.6897], ["Ta", 0.322, 0.6041, 0.8223], ["O", 0.8376, 0.1633, 0.6413], ["O", 0.5635, 0.2448, 0.854], ["O", 0.9369, 0.5516, 0.8925], ["O", 0.0259, 0.7421, 0.6928]]}, "structure_after_r2scan": {"lattice_angstrom": [[9.228, 5.328, 0.0], [-9.228, 5.328, 0.0], [0.0, 0.0, 45.349]], "sites_fractional": [["Si", 0.9996, 0.5046, 0.6044], ["Si", 0.1679, 0.8359, 0.603], ["Si", 0.998, 0.0007, 0.6037], ["Si", 0.1667, 0.3351, 0.6047], ["Si", 0.3296, 0.6664, 0.6046], ["Si", 0.3305, 0.1646, 0.6045], ["Si", 0.4922, 0.4989, 0.6038], ["Si", 0.6688, 0.8321, 0.6047], ["Si", 0.5008, 0.0053, 0.6051], ["Si", 0.6686, 0.3393, 0.6057], ["Si", 0.8378, 0.6684, 0.6037], ["Si", 0.833, 0.1649, 0.6045], ["C", 0.1663, 0.6686, 0.59], ["C", 0.3343, 0.0015, 0.59], ["C", 0.1661, 0.1683, 0.591], ["C", 0.3299, 0.5014, 0.5898], ["C", 0.5002, 0.835, 0.5926], ["C", 0.4979, 0.3335, 0.5917], ["C", 0.6648, 0.6643, 0.5909], ["C", 0.8316, 0.9997, 0.5899], ["C", 0.6682, 0.17, 0.5915], ["C", 0.8339, 0.5008, 0.5899], ["C", 0.0022, 0.8368, 0.5901], ["C", 0.9991, 0.3346, 0.592], ["Si", 0.1665, 0.6668, 0.5486], ["Si", 0.3336, 0.0003, 0.5486], ["Si", 0.1667, 0.167, 0.549], ["Si", 0.3326, 0.5002, 0.5486], ["Si", 0.5, 0.8336, 0.5495], ["Si", 0.4997, 0.3333, 0.5493], ["Si", 0.6661, 0.6659, 0.549], ["Si", 0.8327, 0.9998, 0.5486], ["Si", 0.667, 0.1674, 0.5493], ["Si", 0.8333, 0.4997, 0.5488], ["Si", 0.0005, 0.834, 0.5486], ["Si", 0.9996, 0.3335, 0.5493], ["C", 0.1667, 0.5, 0.535], ["C", 0.3333, 0.8333, 0.535], ["C", 0.1667, 1.0, 0.535], ["C", 0.3333, 0.3333, 0.535], ["C", 0.5, 0.6667, 0.535], ["C", 0.5, 0.1667, 0.535], ["C", 0.6667, 0.5, 0.535], ["C", 0.8333, 0.8333, 0.535], ["C", 0.6667, 1.0, 0.535], ["C", 0.8333, 0.3333, 0.535], ["C", 0.0, 0.6667, 0.535], ["C", 0.0, 0.1667, 0.535], ["Si", 0.1667, 0.5, 0.4933], ["Si", 0.3333, 0.8333, 0.4933], ["Si", 0.1667, 1.0, 0.4933], ["Si", 0.3333, 0.3333, 0.4933], ["Si", 0.5, 0.6667, 0.4933], ["Si", 0.5, 0.1667, 0.4933], ["Si", 0.6667, 0.5, 0.4933], ["Si", 0.8333, 0.8333, 0.4933], ["Si", 0.6667, 1.0, 0.4933], ["Si", 0.8333, 0.3333, 0.4933], ["Si", 0.0, 0.6667, 0.4933], ["Si", 0.0, 0.1667, 0.4933], ["C", 0.1667, 0.6667, 0.4793], ["C", 0.3333, 0.0, 0.4793], ["C", 0.1667, 0.1667, 0.4793], ["C", 0.3333, 0.5, 0.4793], ["C", 0.5, 0.8333, 0.4793], ["C", 0.5, 0.3333, 0.4793], ["C", 0.6667, 0.6667, 0.4793], ["C", 0.8333, 0.0, 0.4793], ["C", 0.6667, 0.1667, 0.4793], ["C", 0.8333, 0.5, 0.4793], ["C", 0.0, 0.8333, 0.4793], ["C", 0.0, 0.3333, 0.4793], ["Si", 0.1667, 0.6667, 0.4377], ["Si", 0.3333, 0.0, 0.4377], ["Si", 0.1667, 0.1667, 0.4377], ["Si", 0.3333, 0.5, 0.4377], ["Si", 0.5, 0.8333, 0.4377], ["Si", 0.5, 0.3333, 0.4377], ["Si", 0.6667, 0.6667, 0.4377], ["Si", 0.8333, 0.0, 0.4377], ["Si", 0.6667, 0.1667, 0.4377], ["Si", 0.8333, 0.5, 0.4377], ["Si", 0.0, 0.8333, 0.4377], ["Si", 0.0, 0.3333, 0.4377], ["C", 1.0, 0.5, 0.424], ["C", 0.1667, 0.8333, 0.424], ["C", 0.0, 0.0, 0.424], ["C", 0.1667, 0.3333, 0.424], ["C", 0.3333, 0.6667, 0.424], ["C", 0.3333, 0.1667, 0.424], ["C", 0.5, 0.5, 0.424], ["C", 0.6667, 0.8333, 0.424], ["C", 0.5, 1.0, 0.424], ["C", 0.6667, 0.3333, 0.424], ["C", 0.8333, 0.6667, 0.424], ["C", 0.8333, 0.1667, 0.424], ["Si", 1.0, 0.5, 0.3822], ["Si", 0.1667, 0.8333, 0.3822], ["Si", 0.0, 0.0, 0.3822], ["Si", 0.1667, 0.3333, 0.3822], ["Si", 0.3333, 0.6667, 0.3822], ["Si", 0.3333, 0.1667, 0.3822], ["Si", 0.5, 0.5, 0.3822], ["Si", 0.6667, 0.8333, 0.3822], ["Si", 0.5, 1.0, 0.3822], ["Si", 0.6667, 0.3333, 0.3822], ["Si", 0.8333, 0.6667, 0.3822], ["Si", 0.8333, 0.1667, 0.3822], ["C", 0.1667, 0.6667, 0.3683], ["C", 0.3333, 0.0, 0.3683], ["C", 0.1667, 0.1667, 0.3683], ["C", 0.3333, 0.5, 0.3683], ["C", 0.5, 0.8333, 0.3683], ["C", 0.5, 0.3333, 0.3683], ["C", 0.6667, 0.6667, 0.3683], ["C", 0.8333, 0.0, 0.3683], ["C", 0.6667, 0.1667, 0.3683], ["C", 0.8333, 0.5, 0.3683], ["C", 0.0, 0.8333, 0.3683], ["C", 0.0, 0.3333, 0.3683], ["H", 0.1667, 0.6667, 0.3447], ["H", 0.3333, 0.0, 0.3447], ["H", 0.1667, 0.1667, 0.3447], ["H", 0.3333, 0.5, 0.3447], ["H", 0.5, 0.8333, 0.3447], ["H", 0.5, 0.3333, 0.3447], ["H", 0.6667, 0.6667, 0.3447], ["H", 0.8333, 0.0, 0.3447], ["H", 0.6667, 0.1667, 0.3447], ["H", 0.8333, 0.5, 0.3447], ["H", 0.0, 0.8333, 0.3447], ["H", 0.0, 0.3333, 0.3447], ["Si", 0.9993, 0.4983, 0.9995], ["Si", 0.1661, 0.8324, 0.9994], ["Si", 0.0011, 0.9995, 0.9994], ["Si", 0.1672, 0.3315, 0.0008], ["Si", 0.3317, 0.664, 0.0012], ["Si", 0.3357, 0.1668, 0.9994], ["Si", 0.4983, 0.4987, 0.9998], ["Si", 0.6677, 0.831, 0.9985], ["Si", 0.5005, 0.9994, 0.0006], ["Si", 0.6699, 0.3317, 0.0004], ["Si", 0.8336, 0.6638, 0.9984], ["Si", 0.8307, 0.1631, 0.0011], ["C", 0.1667, 0.6662, 0.0137], ["C", 0.3338, 0.9987, 0.0135], ["C", 0.1675, 0.1654, 0.0137], ["C", 0.333, 0.4987, 0.0144], ["C", 0.501, 0.8319, 0.0131], ["C", 0.5024, 0.334, 0.013], ["C", 0.6666, 0.6652, 0.0128], ["C", 0.8331, 0.997, 0.0133], ["C", 0.6656, 0.1644, 0.0147], ["C", 0.8338, 0.4992, 0.0137], ["C", 0.9994, 0.832, 0.013], ["C", 0.9993, 0.3307, 0.0134], ["Si", 0.1664, 0.6668, 0.0553], ["Si", 0.3332, 0.9996, 0.0552], ["Si", 0.1665, 0.1661, 0.0553], ["Si", 0.3333, 0.4997, 0.0558], ["Si", 0.5004, 0.8331, 0.0553], ["Si", 0.5006, 0.3337, 0.0551], ["Si", 0.6668, 0.6665, 0.0549], ["Si", 0.8332, 0.9989, 0.0552], ["Si", 0.6662, 0.1662, 0.0559], ["Si", 0.8333, 0.5001, 0.0552], ["Si", 0.9997, 0.8329, 0.0549], ["Si", 0.9998, 0.3328, 0.0553], ["C", 0.1667, 0.5, 0.0693], ["C", 0.3333, 0.8333, 0.0693], ["C", 0.1667, 1.0, 0.0693], ["C", 0.3333, 0.3333, 0.0693], ["C", 0.5, 0.6667, 0.0693], ["C", 0.5, 0.1667, 0.0693], ["C", 0.6667, 0.5, 0.0693], ["C", 0.8333, 0.8333, 0.0693], ["C", 0.6667, 1.0, 0.0693], ["C", 0.8333, 0.3333, 0.0693], ["C", 0.0, 0.6667, 0.0693], ["C", 0.0, 0.1667, 0.0693], ["Si", 0.1667, 0.5, 0.111], ["Si", 0.3333, 0.8333, 0.111], ["Si", 0.1667, 1.0, 0.111], ["Si", 0.3333, 0.3333, 0.111], ["Si", 0.5, 0.6667, 0.111], ["Si", 0.5, 0.1667, 0.111], ["Si", 0.6667, 0.5, 0.111], ["Si", 0.8333, 0.8333, 0.111], ["Si", 0.6667, 1.0, 0.111], ["Si", 0.8333, 0.3333, 0.111], ["Si", 0.0, 0.6667, 0.111], ["Si", 0.0, 0.1667, 0.111], ["C", 0.1667, 0.6667, 0.125], ["C", 0.3333, 0.0, 0.125], ["C", 0.1667, 0.1667, 0.125], ["C", 0.3333, 0.5, 0.125], ["C", 0.5, 0.8333, 0.125], ["C", 0.5, 0.3333, 0.125], ["C", 0.6667, 0.6667, 0.125], ["C", 0.8333, 0.0, 0.125], ["C", 0.6667, 0.1667, 0.125], ["C", 0.8333, 0.5, 0.125], ["C", 0.0, 0.8333, 0.125], ["C", 0.0, 0.3333, 0.125], ["Si", 0.1667, 0.6667, 0.1666], ["Si", 0.3333, 0.0, 0.1666], ["Si", 0.1667, 0.1667, 0.1666], ["Si", 0.3333, 0.5, 0.1666], ["Si", 0.5, 0.8333, 0.1666], ["Si", 0.5, 0.3333, 0.1666], ["Si", 0.6667, 0.6667, 0.1666], ["Si", 0.8333, 0.0, 0.1666], ["Si", 0.6667, 0.1667, 0.1666], ["Si", 0.8333, 0.5, 0.1666], ["Si", 0.0, 0.8333, 0.1666], ["Si", 0.0, 0.3333, 0.1666], ["C", 1.0, 0.5, 0.1803], ["C", 0.1667, 0.8333, 0.1803], ["C", 0.0, 0.0, 0.1803], ["C", 0.1667, 0.3333, 0.1803], ["C", 0.3333, 0.6667, 0.1803], ["C", 0.3333, 0.1667, 0.1803], ["C", 0.5, 0.5, 0.1803], ["C", 0.6667, 0.8333, 0.1803], ["C", 0.5, 1.0, 0.1803], ["C", 0.6667, 0.3333, 0.1803], ["C", 0.8333, 0.6667, 0.1803], ["C", 0.8333, 0.1667, 0.1803], ["Si", 1.0, 0.5, 0.2221], ["Si", 0.1667, 0.8333, 0.2221], ["Si", 0.0, 0.0, 0.2221], ["Si", 0.1667, 0.3333, 0.2221], ["Si", 0.3333, 0.6667, 0.2221], ["Si", 0.3333, 0.1667, 0.2221], ["Si", 0.5, 0.5, 0.2221], ["Si", 0.6667, 0.8333, 0.2221], ["Si", 0.5, 1.0, 0.2221], ["Si", 0.6667, 0.3333, 0.2221], ["Si", 0.8333, 0.6667, 0.2221], ["Si", 0.8333, 0.1667, 0.2221], ["C", 0.1667, 0.6667, 0.236], ["C", 0.3333, 0.0, 0.236], ["C", 0.1667, 0.1667, 0.236], ["C", 0.3333, 0.5, 0.236], ["C", 0.5, 0.8333, 0.236], ["C", 0.5, 0.3333, 0.236], ["C", 0.6667, 0.6667, 0.236], ["C", 0.8333, 0.0, 0.236], ["C", 0.6667, 0.1667, 0.236], ["C", 0.8333, 0.5, 0.236], ["C", 0.0, 0.8333, 0.236], ["C", 0.0, 0.3333, 0.236], ["H", 0.1667, 0.6667, 0.2596], ["H", 0.3333, 0.0, 0.2596], ["H", 0.1667, 0.1667, 0.2596], ["H", 0.3333, 0.5, 0.2596], ["H", 0.5, 0.8333, 0.2596], ["H", 0.5, 0.3333, 0.2596], ["H", 0.6667, 0.6667, 0.2596], ["H", 0.8333, 0.0, 0.2596], ["H", 0.6667, 0.1667, 0.2596], ["H", 0.8333, 0.5, 0.2596], ["H", 0.0, 0.8333, 0.2596], ["H", 0.0, 0.3333, 0.2596], ["Ho", 0.1906, 0.7691, 0.7695], ["O", 0.8507, 0.6714, 0.6387], ["O", 0.1692, 0.4896, 0.9156], ["O", 0.3207, 0.1431, 0.6407], ["O", 0.3526, 0.3547, 0.9096], ["Ho", 0.673, 0.6103, 0.6657], ["O", 0.8464, 0.2798, 0.7132], ["O", 0.1642, 0.8349, 0.9631], ["O", 0.6319, 0.9852, 0.9171], ["Ta", 0.7639, 0.2069, 0.7488], ["O", 0.7912, 0.8222, 0.9015], ["O", 0.7236, 0.477, 0.8198], ["O", 0.9879, 0.0631, 0.6965], ["O", 0.8114, 0.3327, 0.7853], ["Ta", 0.3076, 0.4912, 0.669], ["O", 0.827, 0.6587, 0.9625], ["O", 0.9841, 0.7282, 0.7994], ["O", 0.6862, 0.0041, 0.7504], ["O", 0.3189, 0.3831, 0.7011], ["O", 0.6859, 0.0025, 0.6875], ["O", 0.4857, 0.6451, 0.6902], ["O", 0.1783, 0.5416, 0.6893], ["O", 0.6762, 0.351, 0.6415], ["Ta", 0.1366, 0.6728, 0.6689], ["O", 0.6414, 0.0523, 0.8134], ["O", 0.0034, 0.0059, 0.9629], ["O", 0.052, 0.8156, 0.9049], ["O", 0.0117, 0.5281, 0.6408], ["Ta", 0.1582, 0.1966, 0.8301], ["Ho", 0.1853, 0.0175, 0.9348], ["Ta", 0.0029, 0.9228, 0.792], ["Ta", 0.4718, 0.8234, 0.935], ["O", 0.5117, 0.9984, 0.9634], ["Ta", 0.3117, 0.4698, 0.9351], ["O", 0.8436, 0.2373, 0.9124], ["Ta", 0.784, 0.4971, 0.8647], ["O", 0.8476, 0.3625, 0.8457], ["O", 0.1796, 0.3487, 0.6412], ["Ho", 0.5038, 0.4245, 0.8001], ["O", 0.2601, 0.393, 0.8062], ["Ho", 0.6697, 0.6305, 0.9311], ["O", 0.4987, 0.0257, 0.6414], ["Ho", 0.5053, 0.845, 0.7149], ["O", 0.5547, 0.2169, 0.9129], ["O", 0.3221, 0.8352, 0.6841], ["Ho", 0.0915, 0.6513, 0.9303], ["O", 0.9893, 0.5754, 0.7552], ["Ho", 0.7066, 0.2167, 0.6731], ["O", 0.5118, 0.2233, 0.798], ["Ta", 0.845, 0.5445, 0.782], ["Ta", 0.9632, 0.8792, 0.88], ["O", 0.869, 0.696, 0.857], ["O", 0.4119, 0.352, 0.7548], ["O", 0.0586, 0.9818, 0.8377], ["O", 0.2135, 0.5511, 0.8554], ["Ho", 0.8564, 0.0235, 0.9309], ["Ta", 0.8362, 0.989, 0.6671], ["O", 0.0022, 0.502, 0.9644], ["Ta", 0.6656, 0.2336, 0.8203], ["O", 0.184, 0.3423, 0.9644], ["O", 0.3236, 0.7174, 0.7971], ["Ho", 0.3744, 0.1129, 0.7449], ["Ta", 0.6778, 0.1807, 0.9361], ["O", 0.5113, 0.6805, 0.7483], ["O", 0.2125, 0.0116, 0.7018], ["O", 0.6046, 0.2157, 0.7437], ["O", 0.3359, 0.6618, 0.9642], ["O", 0.4866, 0.5036, 0.9631], ["O", 0.3365, 0.1653, 0.9641], ["O", 0.4756, 0.6576, 0.9182], ["O", 0.6908, 0.5498, 0.7663], ["O", 0.8124, 0.1488, 0.9651], ["O", 0.6801, 0.3157, 0.9644], ["O", 0.9728, 0.8759, 0.7471], ["O", 0.3204, 0.8127, 0.9158], ["O", 0.6287, 0.5005, 0.7076], ["O", 0.8098, 0.8683, 0.7943], ["O", 0.4924, 0.1417, 0.6929], ["O", 0.1832, 0.8391, 0.6399], ["O", 0.4704, 0.5012, 0.6403], ["Ta", 0.4839, 0.5073, 0.7272], ["O", 0.6361, 0.483, 0.8906], ["O", 0.3095, 0.6514, 0.6409], ["Ta", 0.4427, 0.2636, 0.8851], ["O", 0.0353, 0.0601, 0.9007], ["O", 0.3537, 0.2866, 0.8458], ["O", 0.5158, 0.6412, 0.8209], ["Ho", 0.6017, 0.8483, 0.7885], ["Ta", 0.3452, 0.0207, 0.6684], ["O", 0.0784, 0.129, 0.7918], ["O", 0.3762, 0.903, 0.7434], ["O", 0.6867, 0.829, 0.641], ["Ta", 0.0033, 0.8953, 0.7074], ["O", 0.6659, 0.8292, 0.9613], ["O", 0.2058, 0.9756, 0.7778], ["O", 0.0372, 0.2308, 0.8507], ["O", 0.2957, 0.0835, 0.8902], ["O", 0.984, 0.0027, 0.6395], ["Ho", 0.0086, 0.3787, 0.8795], ["O", 0.8122, 0.8114, 0.689], ["Ta", 0.3171, 0.5758, 0.8223], ["O", 0.8301, 0.1489, 0.6414], ["O", 0.5862, 0.2647, 0.8567], ["O", 0.9253, 0.5255, 0.8928], ["O", 0.0254, 0.7278, 0.693]]}, "definitions": "The barrier for holes is the channel's valence edge less the insulator's, and that for electrons is the insulator's conduction edge less the channel's. By our own rule, the glass's valence edge passes over one filled level for every 20 anions, which in oxides usually puts it 0.2 to 0.7 eV under the highest, and with nitrogen can put it further. Its conduction edge passes over up to as many empty levels that are spread over fewer than ten atoms.", "run_times": ["r²SCAN and HSE06 on the channel's crystal in our DFT code (8 atoms): 8 s on 16 vCPUs (Intel Xeon).", "melt, quench and vibrations of the glass with PET-MAD, 6 runs (93 atoms): 1,452 to 2,060 s each on 4 vCPUs (AMD EPYC).", "r²SCAN relaxation of the glass in our DFT code, 6 runs (93 atoms): 147 to 816 s each on 16 vCPUs (AMD EPYC, Intel Xeon).", "levels of the glass in our DFT code, once with HSE06 and twice with dielectric-dependent PBE0, 6 runs (93 atoms): 201 to 364 s each on 16 vCPUs (AMD EPYC, Intel Xeon).", "melt and quench of the insulator on the channel with PET-MAD, 10 runs (273 atoms): 1,102 to 1,738 s each on 16 vCPUs (AMD EPYC).", "r²SCAN relaxation of the stack in our DFT code, 10 runs (369 atoms): 293 to 980 s each on 16 vCPUs (Intel Xeon)."]}